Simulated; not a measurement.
{"formula": "Co5In", "space_group": "Cmmm", "property": "plasma frequency and Fermi velocity", "method": {"name": "r²SCAN", "program": "The DFT code and BoltzTraP2 26.3.1", "known_error": "In our tests on 28 metals, its plasma frequencies missed the measured ones by 13% in the median and were mostly too high, most of all in the magnets Fe and FeSn, at 1.7 and 2.6 times the measured."}, "notes": ["BoltzTraP2 interpolated the bands from 8050 irreducible k-points. The sums over the Fermi surface are at 300 K, without spin–orbit coupling. The plasma frequency is Drude's, unscreened. All electrons are taken to have one mean free path λ, which isn't calculated. Correlations that make electrons heavier are left out.", "These are the figures of the magnetic order that is given, and can change much with that order.", "The remaining notes are on the crystal's structure and ground state.", "r²SCAN puts the magnetic metals Cr, Fe and Co too low in energy beside many of their compounds, so one that has been made can seem unstable, most of all where that element is among its competing phases.", "r²SCAN can give a metal moments that are too large, or that the real one lacks, and can choose the wrong order."], "caution": "The crystal's structure or ground state is in some doubt; see the notes after the results.", "structure": {"cell": {"a": 4.058, "b": 9.183, "c": 4.048}, "sites": [["Co", "2a", 0, 0, 0], ["Co", "4i", 0, 0.3172, 0], ["Co", "4j", 0, 0.1799, 0.5], ["In", "2c", 0.5, 0, 0.5]], "relaxed_in": "r²SCAN", "starting_structure": "a calculated one from the Alexandria database"}, "values": {"plasma_frequency_eV": 6.42, "rms_fermi_velocity_1e5_m_per_s": 4.88, "resistivity_times_mean_free_path_1e-16_ohm_m2": 8.86, "lowest_plasma_frequency_eV": 5.78, "highest_plasma_frequency_eV": 6.74, "resistivity_times_mean_free_path_along_best_axis_1e-16_ohm_m2": 7.74, "resistivity_times_mean_free_path_along_worst_axis_1e-16_ohm_m2": 12.3, "spin_polarisation_of_current_percent": 77}, "ground_state": {"method": "r²SCAN", "program": "dft", "energy_above_hull_meV_per_atom": 138, "magnetic_order": "ferromagnetic"}, "notes_on_the_results": {"notes": ["The plasma frequency is 6.74 eV along c, 6.71 along a and 5.78 along b, with a root mean square of 6.42.", "The resistivity times λ is 7.74 × 10⁻¹⁶ Ω m² along c, 7.79 along a and 12.3 along b, with a harmonic mean of 8.86.", "The mean plasma frequency is 6.04 eV for the majority spin and 2.17 eV for the minority spin, which add in squares. In these sums the two spins have 0.14 and 0.69 states per eV and atom, with root-mean-square velocities of 11.2 and 1.81 × 10⁵ m/s. With one relaxation time, the current's spin polarisation is 77%, in favour of the majority spin.", "The remaining notes are on the crystal's structure and ground state.", "The crystal's relaxation moved far from the starting structure."]}, "run_times": {"this_property": ["r²SCAN single point with band energies, 26 runs (6 atoms, 1,152 k-points, spin-polarised): from 10 s (bands at 613 k-points) to 46 s (bands at 619 k-points) on 16 vCPUs, summing to 9.8 min.", "BoltzTraP2, band interpolation and Boltzmann transport, 4 runs (6 atoms, 14 bands): from 34 s (168 irreducible k-points) to 92 s (3,069 irreducible k-points) on 4 vCPUs (Intel Xeon), summing to 3.5 min.", "BoltzTraP2, band interpolation and Boltzmann transport (6 atoms, 14 bands, 8,050 irreducible k-points): 4.2 min on 32 vCPUs (Intel Xeon).", "Together these used 5.1 vCPU-hours."]}}